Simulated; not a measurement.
{"formula": "Na2Mn2TiTe6", "space_group": "C2/m", "property": "relaxed structure and formation energy", "method": {"name": "r²SCAN+rVV10", "program": "dft"}, "notes": ["A learned potential took the relaxation's first steps, and DFT finished it. No distortion of lower symmetry was looked for, except any that an order of spins or orbitals brings, so the crystal may be unstable against one.", "The values with spin–orbit coupling rest on a further run, with no atom moved and the spins started along c. All the others leave it out.", "The hull is built from a list of measured and predicted phases of these elements, in the same method. Most of those were relaxed by a learned potential and then loosely by DFT, which in a few left the potential's cell as it was.", "In our tests the cohesive energies of 22 transition metals missed by 0.4 eV per atom on average, and a compound carries its elements' errors in proportion.", "The states at the Fermi level are averaged over about 0.1 eV.", "A label such as Te1 counts that element's sites, in the structure's order.", "The formation energy is relative to bcc Na, antiferromagnetic δ-Mn (lower in r²SCAN+rVV10 than its usual form), ω-Ti (lower in r²SCAN+rVV10 than its usual form) and trigonal Te.", "Our list of phases has no other structure of this formula, so none was compared.", "r²SCAN+rVV10 can give a metal moments that are too large, or that the real one lacks, and can choose the wrong order."], "caution": "Some of these results are doubtful; see the notes after them.", "values": {"formation_energy_eV_per_atom": -0.717, "energy_above_hull_meV_per_atom": 44, "cohesive_energy_eV_per_atom": 3.37, "band_gap_eV": 0.0, "states_at_fermi_level_per_eV_per_atom": 0.39, "unenhanced_sommerfeld_coefficient_mJ_per_K2_per_mol_of_atoms": 0.93, "density_g_per_cm3": 5.18, "volume_Å3_per_atom": 28.22, "magnetic_order": "ferromagnetic", "kind_of_order_is_decided_in_this_method": false, "net_moment_μB_per_formula_unit": 8.09, "formation_energy_with_spin_orbit_eV_per_atom": -0.715, "band_gap_with_spin_orbit_eV": 0.0, "states_at_fermi_level_with_spin_orbit_per_eV_per_atom": 0.35, "dimensions_of_bonding": 3, "is_polar": false, "nearest_neighbours_Å": {"Ti–Te": 2.76, "Mn–Te": 2.79, "Na–Te": 3.17}, "neighbours": {"Na": "6 Te (4 at 3.17 and 2 at 3.19 Å) [NaTe₆ octahedron, angles 77 to 103°]", "Mn": "6 Te (2 at 2.79, 2 at 2.80 and 2 at 2.83 Å) [MnTe₆ octahedron]", "Ti": "6 Te (4 at 2.76 and 2 at 2.80 Å) [TiTe₆ octahedron]", "Te1": "2 Mn at 2.80 Å, 1 Ti at 2.80 Å and 2 Na at 3.17 Å", "Te2": "1 Ti at 2.76 Å, 2 Mn at 2.79 and 2.83 Å and 2 Na at 3.17 and 3.19 Å"}, "shortest_distances_of_other_pairs_Å": {"Mn–Ti": 3.91, "Mn–Mn": 3.96, "Na–Na": 3.96}, "lowest_mixture_of_other_formulas": [{"formula": "Na2MnTe2", "space_group": "Ibam", "share_of_atoms": 0.455, "formation_energy_eV_per_atom": -0.93, "structure_is_by_analogy": true}, {"formula": "MnTe2", "space_group": "P-3m1", "share_of_atoms": 0.273, "formation_energy_eV_per_atom": -0.41, "structure_is_by_analogy": true}, {"formula": "TiTe2", "space_group": "P-3m1", "share_of_atoms": 0.273, "formation_energy_eV_per_atom": -0.831}], "energy_above_that_mixture_meV_per_atom": 44}, "structure": {"cell": {"a": 6.933, "b": 11.842, "c": 7.931, "beta": 107.54}, "sites": [["Na", "4g", 0, 0.1671, 0], ["Mn", "4h", 0, 0.3305, 0.5], ["Ti", "2c", 0, 0, 0.5], ["Te", "4i", 0.2629, 0, 0.2922], ["Te", "8j", 0.2368, 0.1638, 0.7126]], "relaxed_in": "r²SCAN+rVV10", "before_relaxation": {"source": "a calculated one from the Alexandria database", "space_group": "C2/m", "cell": {"a": 6.945, "b": 11.827, "c": 8.118, "beta": 107}, "sites": [["Na", "4g", 0, 0.1664, 0], ["Mn", "4h", 0, 0.3306, 0.5], ["Ti", "2c", 0, 0, 0.5], ["Te", "4i", 0.2683, 0, 0.2989], ["Te", "8j", 0.2351, 0.1663, 0.706]]}}, "notes_on_the_results": {"notes": ["Through its 6 Te, Na shares edges with 3 Na, 4 Mn and 2 Ti, and corners with 4 Mn and 2 Ti. Through its 6 Te, Mn shares edges with 4 Na, 3 Mn and 3 Ti, and corners with 4 Na. Through its 6 Te, Ti shares edges with 4 Na and 6 Mn, and corners with 4 Na.", "The MnTe₂ in the mixture lies 5 meV per atom below a measured form, which is in space group Pa-3 (COD 1011352).", "The magnetic order is undecided, since the lowest states are too close to rank with confidence."], "on_the_method": {"known_error": "On compounds with a large volume per atom in our tests, it missed measured formation enthalpies by 0.06 eV per atom and volumes by 1.7% on average. Its competing phases and elements may have used any of our builds. Put on one zero, their energies agreed within 0.13 meV per atom in nine of ten, but about one magnetic run in fifty ended in another state."}}, "run_times": {"relaxation_and_ground_state": ["The learned potential PET-OMat, first guess at the structure, which DFT may not use (11 atoms): 9 s on 4 vCPUs (Intel Xeon).", "r²SCAN+rVV10 single point (11 atoms, 30 k-points, spin-polarised): 25 s on 4 vCPUs (Intel Xeon).", "r²SCAN+rVV10 single point, 18 runs (spin-polarised): from 17 s (11 atoms, 160 k-points, light settings) to 2.2 min (44 atoms, 84 k-points) on 16 vCPUs, summing to 12 min.", "r²SCAN+rVV10 relaxation (11 atoms, 180 k-points, spin-polarised, 5 steps): 34 s on 16 vCPUs (Intel Xeon).", "r²SCAN+rVV10 single point with band energies, 2 runs (11 atoms, 336 k-points, spin-polarised): 50 s (bands at 32 k-points) and 96 s (bands at 226 k-points) on 16 vCPUs (Intel Xeon).", "r²SCAN+rVV10 single point with density of states (11 atoms, 63 k-points, 504-point k-mesh for the density of states, spin-polarised): 29 s on 16 vCPUs (Intel Xeon).", "r²SCAN+rVV10+SOC single point with density of states (11 atoms, 63 k-points, 504-point k-mesh for the density of states): 2.1 min on 16 vCPUs (Intel Xeon).", "Together these used 4.8 vCPU-hours."]}}